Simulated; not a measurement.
{"formula": "SrPtNpO6", "space_group": "P-31c", "property": "magnetic ground state among collinear orders", "method": {"name": "r²SCAN", "program": "dft", "known_error": "On compounds of Ce, Yb and the actinides in our tests, it told rightly whether a magnet has a net moment or is an antiferromagnet in 29 of 41, and gave moments to 30 of 43 that have no magnetic order."}, "notes": ["The moments are spins alone, and a site's is that within a sphere whose radius is about 0.4 of its atom's shortest bond.", "The values with spin–orbit coupling rest on a further run, with no atom moved and the spins started along c. All the others leave it out. A small change in an actinide's spin doesn't show that the coupling matters little.", "A partly filled 5f shell has several states in r²SCAN, and a calculation can end in one that is up to 0.1 eV per atom above the lowest, with another gap and another ranking of the magnetic orders.", "The moments on neptunium are the spins alone, without the orbital moment, which opposes the spin and is usually as large or larger. The real moments on neptunium, and their order, may be quite different, or they may vanish.", "This is the lowest state found from seven collinear starts.", "r²SCAN puts the filled 5f levels of neptunium too high and the empty ones too low, so the real gap may be much wider than r²SCAN's, as it was by 1.5 to 2 eV in our tests of three dioxides.", "With spin–orbit coupling a gap in r²SCAN is usually too narrow, so it needn't be nearer the real one than the gap without."], "caution": "Some of these results are doubtful; see the notes after them.", "values": {"magnetic_order": "ferromagnetic", "kind_of_order_is_decided_in_this_method": false, "net_moment_μB_per_formula_unit": 1.0, "magnetisation_T": 0.086, "site_moments_μB": {"Np": 1.06, "O": -0.05}, "with_spin_orbit": {"sizes_of_spin_moments_μB": {"Np": 0.97}, "net_spin_moment_μB_per_formula_unit": 0.94}, "without_it_on_the_same_k_points": {"sizes_of_spin_moments_μB": {"Np": 1.06}, "net_spin_moment_μB_per_formula_unit": 1.0}}, "structure": {"cell": {"a": 5.31, "c": 11.087}, "sites": [["Sr", "2b", 0, 0, 0], ["Pt", "2c", "1/3", "2/3", 0.25], ["Np", "2d", "2/3", "1/3", 0.25], ["O", "12i", 0.0086, 0.3626, 0.1478]], "relaxed_in": "r²SCAN", "starting_structure": "a calculated one from the Alexandria database"}, "ground_state": {"method": "r²SCAN", "program": "dft", "energy_above_hull_meV_per_atom": 53}, "notes_on_the_results": {"notes": ["The lowest orders that were compared lie within 1 meV per magnetic atom of each other, so in this method the crystal would order only below about 10 K, if at all, unless other pairs of spins couple more strongly.", "The magnetic order is undecided, since the lowest states are too close to rank with confidence. One of them has opposed spins and no net moment, and the values are for another."]}}